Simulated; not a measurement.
{"formula": "SrGe2O5", "space_group": "P-1", "property": "Seebeck coefficient against doping and temperature", "of": {"carriers": "electrons"}, "method": {"name": "Boltzmann equation at a constant relaxation time, on r²SCAN's bands with spin–orbit coupling", "program": "The DFT code and BoltzTraP2 26.3.1", "known_error": "In our only tests with gaps over 1 eV in r²SCAN, on three oxides and TiCoSb, whose gaps reach 2.2 eV, it fell short of all 14 measured coefficients, typically by a third."}, "notes": ["BoltzTraP2 interpolated the bands from 321 k-points that symmetry leaves distinct, and misses further points near the edges by about 1 meV.", "Each mass is that of one parabolic band with as many electrons and the same conductivity or Seebeck coefficient.", "The values without an axis are for grains of all orientations side by side. In so low a symmetry the axes are the conductivity's principal ones, which are found anew at each doping and temperature.", "While one sign of carrier conducts, the coefficient depends on how the relaxation time changes with energy, and not on its length. The second set of values has scattering in proportion to the density of states, which in doped crystals missed measurements by more, nearly always falling short, and sometimes had the wrong sign.", "The highest power factor is sought among the dopings of 10¹⁷ to 10²¹ per cm³ that give the coefficient the carriers' own sign, and leave the Fermi level within 0.5 eV of the gap.", "Doping only moves the Fermi level in the static crystal's bands, which is crude at 10²¹ per cm³. Phonon drag and polarons are left out, and whether the crystal can be so doped or so heated isn't calculated.", "The remaining notes are on the crystal's structure and ground state.", "The gap in r²SCAN is typically 20 to 30% too narrow, by our tests."], "caution": "Some of these results are doubtful; see the notes after them.", "structure": {"cell": {"a": 5.565, "b": 5.632, "c": 6.936, "alpha": 105.64, "beta": 101.31, "gamma": 106.67}, "sites": [["Sr", "2i", 0.3459, 0.6777, 0.2216], ["Ge", "1a", 0, 0, 0], ["Ge", "1b", 0, 0, 0.5], ["Ge", "2i", 0.3018, 0.6818, 0.7314], ["O", "2i", 0.0385, 0.9141, 0.2362], ["O", "2i", 0.0797, 0.695, 0.8798], ["O", "2i", 0.2444, 0.3592, 0.5698], ["O", "2i", 0.2899, 0.8852, 0.5803], ["O", "2i", 0.3885, 0.2244, 0.0834]], "relaxed_in": "r²SCAN", "starting_structure": "a guess, made by putting other elements into another crystal's structure, and relaxing or resizing it with learned potentials"}, "values": {"net_doping_per_cm3": [1e+18, 1e+19, 1e+20, 1e+21], "seebeck_coefficient_microvolt_per_K": {"300 K": [-358, -173, -50, null], "600 K": [-449, -255, -95, null], "900 K": [-503, -307, -132, null]}, "seebeck_coefficient_with_scattering_by_density_of_states_microvolt_per_K": {"300 K": [-309, -132, -29, null], "600 K": [-399, -208, -60, null], "900 K": [-450, -256, -89, null]}, "seebeck_coefficient_by_axis_microvolt_per_K": {"best conducting": {"300 K": [-358, -173, -50, null], "600 K": [-449, -255, -95, null], "900 K": [-503, -307, -132, null]}, "second": {"300 K": [-358, -173, -50, null], "600 K": [-449, -255, -95, null], "900 K": [-503, -307, -132, null]}, "third": {"300 K": [-358, -172, -49, null], "600 K": [-448, -255, -94, null], "900 K": [-502, -306, -131, null]}}, "conductivity_over_relaxation_time_1e18_per_ohm_m_s": {"300 K": [0.079, 0.78, 7.2, null], "600 K": [0.076, 0.76, 7.1, null], "900 K": [0.074, 0.73, 6.9, null]}, "conductivity_over_relaxation_time_by_axis_1e18_per_ohm_m_s": {"best conducting": {"300 K": [0.083, 0.82, 7.6, null], "600 K": [0.08, 0.79, 7.5, null], "900 K": [0.077, 0.77, 7.3, null]}, "second": {"300 K": [0.082, 0.81, 7.5, null], "600 K": [0.079, 0.78, 7.3, null], "900 K": [0.076, 0.76, 7.2, null]}, "third": {"300 K": [0.073, 0.72, 6.6, null], "600 K": [0.07, 0.69, 6.5, null], "900 K": [0.067, 0.67, 6.3, null]}}, "fermi_level_above_the_conduction_band_bottom_eV": {"300 K": [-0.04, 0.03, 0.21, null], "600 K": [-0.14, -0.01, 0.2, null], "900 K": [-0.26, -0.07, 0.18, null]}, "conductivity_mass_in_electron_masses": {"300 K": [0.36, 0.36, 0.39, null], "600 K": [0.37, 0.37, 0.4, null], "900 K": [0.38, 0.39, 0.41, null]}, "seebeck_mass_in_electron_masses": {"300 K": [0.35, 0.35, 0.36, null], "600 K": [0.35, 0.35, 0.36, null], "900 K": [0.36, 0.36, 0.37, null]}, "highest_power_factor_over_relaxation_time_1e10_W_per_m_K2_s": {"300 K": 2.4, "600 K": 6.7, "900 K": 12}, "doping_at_that_power_factor_per_cm3": {"300 K": 2e+19, "600 K": 5e+19, "900 K": 1e+20}, "seebeck_coefficient_at_that_power_factor_microvolt_per_K": {"300 K": -130, "600 K": -135, "900 K": -134}, "gap_of_these_bands_eV": 3.21}, "ground_state": {"method": "r²SCAN", "program": "dft", "energy_above_hull_meV_per_atom": 10, "magnetic_order": "none"}, "notes_on_the_results": {"notes": ["The bands have a gap of 3.21 eV, against a gap of 3.21 eV without spin–orbit coupling.", "Within 0.3 eV of their bottom, the conduction bands have minima at Γ (one valley).", "A null Seebeck coefficient at one doping is where the Fermi level would lie over 0.5 eV beyond the gap, which wasn't calculated."]}, "run_times": {"this_property": ["r²SCAN+SOC single point with band energies, 3 runs (16 atoms, 48 k-points): from 24 s (bands at 123 k-points) to 42 s (bands at 167 k-points) on 16 vCPUs (AMD EPYC), summing to 92 s.", "BoltzTraP2, band interpolation and Boltzmann transport (16 atoms, 9 bands, 321 irreducible k-points): 9 s on 4 vCPUs (Intel Xeon).", "BoltzTraP2, band interpolation and search for valleys (16 atoms, 9 bands, 321 irreducible k-points): 5 s on 4 vCPUs (Intel Xeon).", "Together these used 25 vCPU-minutes."]}}